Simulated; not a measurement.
{"formula": "Mg2Ni3In3", "space_group": "P6_3/mcm", "property": "electric field gradients and quadrupole couplings", "method": {"name": "r²SCAN", "program": "our DFT code", "known_error": "In our tests on 74 crystals, 83 quadrupole couplings of various elements lay typically 10% from the measured ones, and within 25% four times in five, though small ones can be far off."}, "notes": ["The gradients are for atoms at rest. Vzz is the tensor's principal value of largest size. A coupling is the size of eQVzz/h, for the isotope's tabulated quadrupole moment Q (Stone, IAEA, INDC(NDS)-0833, 2021).", "Spin–orbit coupling is left out, which can move the gradients at and beside In. In our tests it moved some heavy elements' by next to nothing, and Bi's in Bi₂Se₃ by over half.", "The gradient at Ni is less sure than the known error says. In our repeats of gradients over 0.3 × 10²¹ V/m² that passed our other checks, our DFT code's and VASP's sizes differed by over a quarter at 17 of 48 sites of Ni and 12 of 44 of Ir, against 4% of all others."], "caution": "Some of these results are doubtful; see the notes after them.", "values": {"sites": {"Mg": {"Vzz_1e21_V_per_m2": -0.4, "asymmetry": 0.0, "isotope": "25Mg", "quadrupole_coupling_size_MHz": 1.93, "highest_NQR_line_MHz": 0.579}, "Ni": {"Vzz_1e21_V_per_m2": -2.28, "asymmetry": 0.52, "isotope": "61Ni", "quadrupole_coupling_size_MHz": 8.94, "highest_NQR_line_MHz": 4.66}, "In": {"Vzz_1e21_V_per_m2": -11.7, "asymmetry": 0.95, "Vzz_axis": "at right angles to c (towards a neighbouring Ni)", "isotope": "115In", "quadrupole_coupling_size_MHz": 218, "highest_NQR_line_MHz": 33.5}}}, "structure": {"cell": {"a": 7.495, "c": 5.468}, "sites": [["Mg", "4d", "1/3", "2/3", 0], ["Ni", "6g", 0.3937, 0, 0.25], ["In", "6g", 0.7426, 0, 0.25]], "relaxed_in": "r²SCAN", "starting_structure": "a calculated one from the Alexandria database"}, "ground_state": {"method": "r²SCAN", "program": "our DFT code", "energy_above_hull_meV_per_atom": 79, "magnetic_order": "none"}, "notes_on_the_results": {"notes": ["By Löwdin's projections, In's p orbital along the axis of Vzz holds 0.96 electrons, and the two across it 0.79 each on average. These counts move charge from anions to cations, so they compare only between sites with like neighbours, and to about 0.03 electron. In our tests an imbalance of under 0.2 electron followed the gradient poorly.", "At Mg and Ni, a coarser mesh of k-points may change the gradient by up to a quarter, or by 0.04 × 10²¹ V/m² where it is small.", "Where the asymmetry is near 1, Vzz's sign and axis say little."]}, "run_times": {"this_property": ["Our DFT code, r²SCAN single point with electric field gradients (16 atoms, 972 k-points): 26 s on 16 vCPUs (Intel Xeon).", "Our DFT code, r²SCAN single point with electric field gradients (16 atoms, 441 k-points): 52 s on 4 vCPUs (Intel Xeon).", "Our DFT code, r²SCAN single point (16 atoms, 441 k-points): 65 s on 4 vCPUs (Intel Xeon).", "Together these used 15 vCPU-minutes."]}}